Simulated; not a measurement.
{"formula": "Sc11Ni4Ga9", "space_group": "Cmmm", "property": "plasma frequency and Fermi velocity", "method": {"name": "r²SCAN", "program": "The DFT code and BoltzTraP2 26.3.1", "known_error": "In our tests on 28 metals, its plasma frequencies missed the measured ones by 13% in the median and were mostly too high, most of all in the magnets Fe and FeSn, at 1.7 and 2.6 times the measured."}, "notes": ["BoltzTraP2 interpolated the bands from 4238 irreducible k-points. The sums over the Fermi surface are at 300 K, without spin–orbit coupling. The plasma frequency is Drude's, unscreened. All electrons are taken to have one mean free path λ, which isn't calculated. Correlations that make electrons heavier are left out."], "structure": {"cell": {"a": 12.999, "b": 19.562, "c": 3.279}, "sites": [["Sc", "2a", 0, 0, 0], ["Sc", "4g", 0.3073, 0, 0], ["Sc", "4i", 0, 0.162, 0], ["Sc", "4i", 0, 0.3726, 0], ["Sc", "8p", 0.2412, 0.1714, 0], ["Ni", "8q", 0.1539, 0.3983, 0.5], ["Ga", "2c", 0.5, 0, 0.5], ["Ga", "8q", 0.1035, 0.2655, 0.5], ["Ga", "8q", 0.1472, 0.0708, 0.5]], "relaxed_in": "r²SCAN", "starting_structure": "a calculated one from the Alexandria database"}, "values": {"plasma_frequency_eV": 2.87, "rms_fermi_velocity_1e5_m_per_s": 3.34, "resistivity_times_mean_free_path_1e-16_ohm_m2": 22.2, "lowest_plasma_frequency_eV": 1.72, "highest_plasma_frequency_eV": 4.22, "resistivity_times_mean_free_path_along_best_axis_1e-16_ohm_m2": 11.4, "resistivity_times_mean_free_path_along_worst_axis_1e-16_ohm_m2": 47.4}, "ground_state": {"method": "r²SCAN", "program": "dft", "energy_above_hull_meV_per_atom": 0, "magnetic_order": "none"}, "notes_on_the_results": {"notes": ["The plasma frequency is 4.22 eV along c, 2.01 along a and 1.72 along b, with a root mean square of 2.87. On their own k-mesh, these sums have 0.49 states per eV and atom at the Fermi level.", "The resistivity times λ is 11.4 × 10⁻¹⁶ Ω m² along c, 37.8 along a and 47.4 along b, with a harmonic mean of 22.2."]}, "run_times": {"this_property": ["r²SCAN single point with band energies, 16 runs (24 atoms, 108 k-points): from 18 s (bands at 36 k-points) to 5.2 min (bands at 779 k-points) on 16 vCPUs, summing to 26 min.", "BoltzTraP2, band interpolation and Boltzmann transport, 5 runs (24 atoms, 14 bands): from 3 s (36 irreducible k-points) to 23 s (1,557 irreducible k-points) on 4 vCPUs (Intel Xeon), summing to 37 s.", "BoltzTraP2, band interpolation and Boltzmann transport (24 atoms, 14 bands, 4,238 irreducible k-points): 58 s on 32 vCPUs (Intel Xeon).", "Together these used 7.5 vCPU-hours."]}}